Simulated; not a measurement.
{"formula": "K3Sr2UO6", "space_group": "C2/m", "property": "effective masses", "method": {"name": "r²SCAN+U without spin–orbit coupling or phonons, as the bare bands' conductivity masses, averaged over each edge's carriers at 300 K", "program": "The DFT code and BoltzTraP2 26.3.1"}, "notes": ["A carrier's mass is the harmonic mean over directions.", "The distance to the next band is the least at one k-point, among the states within 0.1 eV of the edge.", "A density-of-states mass is that of one band with both spins which would hold as many carriers.", "The moments are held in their order, which a real crystal may have lost at 300 K. Another order, even of nearly the same energy, can halve or double a heavy mass.", "Values are capped at 50 mₑ. A heavier mass is only rough, and the interpolation's noise can make it far too light.", "These masses can depend strongly on the U, and with the same U two codes differed by a quarter in one of our tests. Real carriers in such a crystal may hop as small polarons, which are left out.", "In reality an actinide's 5f bands are much changed by spin–orbit coupling and by correlation, which are left out, so the figures for any edge that is made of them are only a rough guide.", "Coordinates of k are in the reciprocal axes of the conventional cell.", "The remaining notes are on the crystal's structure and ground state.", "The ground state's moments on uranium are the spins alone, without the orbital moments that spin–orbit coupling brings. The real moments on uranium, and their order, may be quite different, or they may vanish.", "In our tests on UO₂, CeO₂ and CeF₃, the gap in r²SCAN+U was about 1 to 3 eV too narrow (against the measured gaps in Chen and Kaltsoyannis, J. Phys. Chem. C 126, 11426, 2022; Lukens et al., Chemical Science, 2023; and Itoh et al., Journal of Luminescence, 2009).", "With spin–orbit coupling a gap in r²SCAN+U is usually too narrow, so it needn't be nearer the real one than the gap without.", "r²SCAN+U can choose the wrong magnetic order, or give one to a crystal that really has none."], "caution": "Some of these results are doubtful; see the notes after them.", "values": {"electron_mass_mₑ": 4.5, "electron_masses_by_direction_mₑ": {"at 9° from the normal to the ab plane": 3.7, "at 9° from a": 4.6, "along b": 5.4}, "electron_density_of_states_mass_mₑ": 6.5, "effective_density_of_conduction_states_at_300_K_per_cm3": 4.2e+20, "conduction_bottom_at": "near k = (0.13, 0.58, −0.12)", "distance_to_the_next_conduction_band_of_its_spin_eV": 0.05, "distance_to_the_conduction_bottom_of_the_other_spin_eV": 0.22, "hole_mass_mₑ": "over 50", "hole_masses_by_direction_mₑ": {"at 4° from [101]": "over 50", "at 7° from [10−1]": "over 50", "along b": "over 50"}, "hole_density_of_states_mass_mₑ": 22, "effective_density_of_valence_states_at_300_K_per_cm3": 2.7e+21, "valence_top_at": "Γ", "distance_to_the_next_valence_band_of_its_spin_eV": 1.54, "distance_to_the_valence_top_of_the_other_spin_eV": 1.48}, "structure": {"cell": {"a": 6.284, "b": 10.876, "c": 6.536, "beta": 108.84}, "sites": [["K", "2a", 0, 0, 0], ["K", "4g", 0, 0.3328, 0], ["Sr", "4h", 0, 0.1667, 0.5], ["U", "2d", 0, 0.5, 0.5], ["O", "4i", 0.2735, 0, 0.6921], ["O", "8j", 0.2107, 0.3541, 0.6942]], "relaxed_in": "r²SCAN+U (U = 1 eV on uranium)", "starting_structure": "a calculated one from the Alexandria database"}, "ground_state": {"method": "r²SCAN+U", "program": "dft", "energy_above_hull_meV_per_atom": 0, "magnetic_order": "ferromagnetic", "kind_of_order_is_decided_in_this_method": false}, "notes_on_the_results": {"notes": ["The valence band comes within 0.02 eV of its top at a point near k = (0.13, 0.58, −0.12) too.", "Holes, whose edge lies at Γ: 310 mₑ at 4° from [101], 490 at 7° from [10−1] and 790 along b, with a harmonic mean of 460. Their band comes within 0.02 eV of that edge at a point near k = (0.13, 0.58, −0.12), where the gap counts as direct. Their density-of-states mass, that of one band with both spins which would hold as many carriers as all their valleys do, is 22.4 mₑ. At the edge's own wavevector, the next band of its spin lies 1.54 eV lower. Among the states within 0.1 eV of the edge, that vertical distance is no smaller. The other spin's edge lies about 1.48 eV lower.", "The remaining notes are on the crystal's structure and ground state.", "The magnetic order is undecided, since the lowest states are too close to rank with confidence.", "The gap depends on the order: in r²SCAN+U and on the same k-points, another state, with opposed spins and no net moment, has a gap that is 0.09 eV wider."], "on_the_method": {"known_error": "We have no test on magnets or on bands as narrow as its electrons' and holes', whose masses depend strongly on the functional and the U, and whose real carriers often hop as small polarons."}}, "run_times": {"this_property": ["r²SCAN+U single point with band energies, 6 runs (12 atoms, 192 k-points, spin-polarised): from 15 s (bands at 1 k-point) to 70 s (bands at 286 k-points) on 16 vCPUs, summing to 5.2 min.", "BoltzTraP2, band interpolation and Boltzmann transport (12 atoms, 11 bands, 510 irreducible k-points): 8 s on 4 vCPUs (Intel Xeon).", "Together these used 85 vCPU-minutes."]}}